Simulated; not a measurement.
{"formula": "Rb2Cd2Te2Se", "space_group": "C2/m", "property": "effective masses", "method": {"name": "r²SCAN+rVV10 without spin–orbit coupling or phonons, as the bare bands' conductivity masses, averaged over each edge's carriers at 300 K", "program": "The DFT code and BoltzTraP2 26.3.1", "known_error": "In our tests against HSE06 with spin–orbit coupling, r²SCAN's mean masses were 8% off for the electrons of 12 semiconductors and 13% off for the holes of nine, which were mostly too light."}, "notes": ["A carrier's mass is the harmonic mean over directions.", "The distance to the next band is the least at one k-point, among the states within 0.1 eV of the edge.", "Spin–orbit coupling on its heavy atoms can change the masses markedly.", "The remaining notes are on the crystal's structure and ground state.", "The gap in r²SCAN+rVV10 is typically 20 to 30% too narrow, by our tests.", "With spin–orbit coupling a gap in r²SCAN+rVV10 is usually too narrow, so it needn't be nearer the real one than the gap without."], "structure": {"cell": {"a": 14.83, "b": 4.605, "c": 8.654, "beta": 122.02}, "sites": [["Rb", "4i", 0.4423, 0, 0.6802], ["Cd", "4i", 0.1941, 0, 0.0775], ["Te", "4i", 0.1834, 0, 0.7276], ["Se", "2a", 0, 0, 0]], "relaxed_in": "r²SCAN+rVV10", "starting_structure": "a calculated one from the Alexandria database"}, "values": {"electron_mass_mₑ": 0.27, "electron_masses_by_direction_mₑ": {"along b": 0.2, "at 9° from the normal to the bc plane": 0.25, "at 9° from c": 0.44}, "electron_density_of_states_mass_mₑ": 0.31, "effective_density_of_conduction_states_at_300_K_per_cm3": 4.2e+18, "conduction_bottom_at": "Γ", "distance_to_the_next_conduction_band_eV": 0.79, "hole_mass_mₑ": 1.0, "hole_masses_by_direction_mₑ": {"along b": 0.39, "at 18° from the normal to the ab plane": 2.6, "at 18° from a": 20}, "hole_density_of_states_mass_mₑ": 2.4, "effective_density_of_valence_states_at_300_K_per_cm3": 9.3e+19, "valence_top_at": "Γ", "distance_to_the_next_valence_band_eV": 0.08}, "ground_state": {"method": "r²SCAN+rVV10", "program": "dft", "energy_above_hull_meV_per_atom": 20, "magnetic_order": "none"}, "run_times": {"this_property": ["r²SCAN+rVV10 single point with band energies (7 atoms, 45 k-points, bands at 64 k-points): 25 s on 4 vCPUs (Intel Xeon).", "r²SCAN+rVV10 single point with band energies, 5 runs (7 atoms, 45 k-points): from 6 s (bands at 261 k-points) to 13 s (bands at 118 k-points) on 16 vCPUs, summing to 41 s.", "BoltzTraP2, band interpolation and Boltzmann transport (7 atoms, 4 bands, 686 irreducible k-points): 25 s on 4 vCPUs (Intel Xeon).", "Together these used 14 vCPU-minutes."]}}